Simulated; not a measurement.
{"material": "amorphous Zr₀.₈Y₀.₂O₁.₆₃N₀.₁₈ on GaN", "family": "amorphous insulators on GaN and silicon carbide", "design": {"channel": "GaN", "host": "Zr", "guest": "Y", "share": 0.2, "nitrogen": 0.1}, "what": "one periodic stack of amorphous Zr₀.₈Y₀.₂O₁.₆₃N₀.₁₈ and GaN(0001), with two interfaces", "formula": "Ga120Y8Zr32H18N128O73", "method": "Quenched from the melt with the learned potential PET-MAD, and partly relaxed in r²SCAN with the channel's inner planes held. The barriers use this stack's line-up, HSE06 edges for the channel, and dielectric-dependent PBE0 edges for the vibrating glass. The channel is two mirrored halves, whose backs are capped with hydrogen and face each other across a gap.", "check_against_measurements": {"summary": "Barriers for holes were compared with 18 photoemission values from three groups, mostly of simple oxides on GaN. A change of insulator within one group's values was 0.63 eV off, against 1.03 eV for predicting no change, but among the metal oxides alone it was hardly better than predicting no change. Barriers for electrons failed the same check (1.6 eV off, no better than no change), and oxynitrides, the interface's own dipole and the other properties are unchecked.", "properties": {"barrier for holes": {"bar": "missed, with an error in a change of 0.63 eV, where 0.5 was allowed and predicting no change gives 1.03", "least_change_taken_as_resolved": "0.65 eV"}}, "failed": {"barrier for electrons": "an error in a change of 1.63 eV, against a bar of 0.50 and 1.60 for predicting no change"}}, "known_limit": "Against 12 measured cases on GaN and SiC, ten of this method's conduction edges were within about 0.8 eV, as often high as low. MgO's was about 3 eV too low, and that of an oxide of Al and Ti 1.5 eV too high. So a change in the barrier for electrons between insulators was no better than predicting none.", "caveats": ["By our own rule, a cell is partly crystallised if its cations' strongest Bragg peak is over half a perfect crystal's. Glassy ones have 0.15 to 0.4 of it, and some lie between.", "The hybrid's gaps of these glasses can miss those of real films by about 2 eV either way. Silica's is 9.9 eV against a measured 8.9 (Afanas'ev and Stesmans, 2000), and MgO's barriers on GaN are 2.3 eV for holes and 0.1 for electrons, against a measured 1.2 and 2.8 (Supardan and colleagues, 2019)."], "against_photoemission": "This very pair wasn't compared. In the check's ZrO₂ on GaN, the insulator's conduction edge over the channel's valence edge is 0.32 eV below one group's measured value, and the barrier for holes is 0.75 eV above one group's measured value. Nitrogen moves the valence edge, and this design may miss by another amount.", "quench_ps": 13.8, "partly_crystallised": false, "strongest_bragg_peak_of_the_cations": 0.294, "barriers_ev": {"electrons": 0.824, "holes": 0.791}, "r2scan_gap_at_one_k_point_ev": 2.398, "largest_force_left_ev_angstrom": 0.127, "structure_from_learned_potential": {"lattice_angstrom": [[9.567, 5.524, 0.0], [-9.567, 5.524, 0.0], [0.0, 0.0, 46.459]], "sites_fractional": [["Ga", 0.9981, 0.5015, 0.6052], ["Ga", 0.1661, 0.8362, 0.6044], ["Ga", 0.9989, 0.004, 0.6045], ["Ga", 0.1691, 0.3384, 0.6033], ["Ga", 0.3311, 0.6722, 0.6029], ["Ga", 0.3309, 0.1704, 0.6063], ["Ga", 0.4996, 0.5055, 0.6043], ["Ga", 0.6608, 0.8332, 0.6012], ["Ga", 0.4985, 0.0061, 0.6012], ["Ga", 0.6651, 0.3365, 0.606], ["Ga", 0.8318, 0.6718, 0.6044], ["Ga", 0.8295, 0.1663, 0.6029], ["N", 0.1613, 0.6677, 0.5903], ["N", 0.3294, 0.0042, 0.5902], ["N", 0.1669, 0.1705, 0.5902], ["N", 0.3346, 0.5054, 0.5899], ["N", 0.4961, 0.8375, 0.5888], ["N", 0.4981, 0.3367, 0.5914], ["N", 0.6644, 0.6677, 0.5894], ["N", 0.8308, 0.0005, 0.59], ["N", 0.667, 0.1734, 0.5896], ["N", 0.8323, 0.5033, 0.5917], ["N", 0.0002, 0.8373, 0.591], ["N", 0.9988, 0.3351, 0.5912], ["Ga", 0.1655, 0.6667, 0.5482], ["Ga", 0.3321, 0.0008, 0.5481], ["Ga", 0.1674, 0.1671, 0.5484], ["Ga", 0.334, 0.5006, 0.5479], ["Ga", 0.4991, 0.8335, 0.5472], ["Ga", 0.4996, 0.3334, 0.5489], ["Ga", 0.6662, 0.6659, 0.5477], ["Ga", 0.8337, 0.0003, 0.5478], ["Ga", 0.6669, 0.1683, 0.5478], ["Ga", 0.833, 0.5001, 0.5489], ["Ga", 0.0002, 0.8339, 0.5485], ["Ga", 0.0002, 0.334, 0.5483], ["N", 0.0, 0.5, 0.5342], ["N", 0.1667, 0.8333, 0.5342], ["N", 0.0, 0.0, 0.5342], ["N", 0.1667, 0.3333, 0.5342], ["N", 0.3333, 0.6667, 0.5342], ["N", 0.3333, 0.1667, 0.5342], ["N", 0.5, 0.5, 0.5342], ["N", 0.6667, 0.8333, 0.5342], ["N", 0.5, 0.0, 0.5342], ["N", 0.6667, 0.3333, 0.5342], ["N", 0.8333, 0.6667, 0.5342], ["N", 0.8333, 0.1667, 0.5342], ["Ga", 0.0, 0.5, 0.4921], ["Ga", 0.1667, 0.8333, 0.4921], ["Ga", 0.0, 0.0, 0.4921], ["Ga", 0.1667, 0.3333, 0.4921], ["Ga", 0.3333, 0.6667, 0.4921], ["Ga", 0.3333, 0.1667, 0.4921], ["Ga", 0.5, 0.5, 0.4921], ["Ga", 0.6667, 0.8333, 0.4921], ["Ga", 0.5, 0.0, 0.4921], ["Ga", 0.6667, 0.3333, 0.4921], ["Ga", 0.8333, 0.6667, 0.4921], ["Ga", 0.8333, 0.1667, 0.4921], ["N", 0.1667, 0.6667, 0.4783], ["N", 0.3333, 1.0, 0.4783], ["N", 0.1667, 0.1667, 0.4783], ["N", 0.3333, 0.5, 0.4783], ["N", 0.5, 0.8333, 0.4783], ["N", 0.5, 0.3333, 0.4783], ["N", 0.6667, 0.6667, 0.4783], ["N", 0.8333, 1.0, 0.4783], ["N", 0.6667, 0.1667, 0.4783], ["N", 0.8333, 0.5, 0.4783], ["N", 0.0, 0.8333, 0.4783], ["N", 1.0, 0.3333, 0.4783], ["Ga", 0.1667, 0.6667, 0.4362], ["Ga", 0.3333, 1.0, 0.4362], ["Ga", 0.1667, 0.1667, 0.4362], ["Ga", 0.3333, 0.5, 0.4362], ["Ga", 0.5, 0.8333, 0.4362], ["Ga", 0.5, 0.3333, 0.4362], ["Ga", 0.6667, 0.6667, 0.4362], ["Ga", 0.8333, 1.0, 0.4362], ["Ga", 0.6667, 0.1667, 0.4362], ["Ga", 0.8333, 0.5, 0.4362], ["Ga", 0.0, 0.8333, 0.4362], ["Ga", 1.0, 0.3333, 0.4362], ["N", 0.0, 0.5, 0.4224], ["N", 0.1667, 0.8333, 0.4224], ["N", 0.0, 0.0, 0.4224], ["N", 0.1667, 0.3333, 0.4224], ["N", 0.3333, 0.6667, 0.4224], ["N", 0.3333, 0.1667, 0.4224], ["N", 0.5, 0.5, 0.4224], ["N", 0.6667, 0.8333, 0.4224], ["N", 0.5, 0.0, 0.4224], ["N", 0.6667, 0.3333, 0.4224], ["N", 0.8333, 0.6667, 0.4224], ["N", 0.8333, 0.1667, 0.4224], ["Ga", 0.0, 0.5, 0.3803], ["Ga", 0.1667, 0.8333, 0.3803], ["Ga", 0.0, 0.0, 0.3803], ["Ga", 0.1667, 0.3333, 0.3803], ["Ga", 0.3333, 0.6667, 0.3803], ["Ga", 0.3333, 0.1667, 0.3803], ["Ga", 0.5, 0.5, 0.3803], ["Ga", 0.6667, 0.8333, 0.3803], ["Ga", 0.5, 0.0, 0.3803], ["Ga", 0.6667, 0.3333, 0.3803], ["Ga", 0.8333, 0.6667, 0.3803], ["Ga", 0.8333, 0.1667, 0.3803], ["N", 0.1667, 0.6667, 0.3665], ["N", 0.3333, 1.0, 0.3665], ["N", 0.1667, 0.1667, 0.3665], ["N", 0.3333, 0.5, 0.3665], ["N", 0.5, 0.8333, 0.3665], ["N", 0.5, 0.3333, 0.3665], ["N", 0.6667, 0.6667, 0.3665], ["N", 0.8333, 1.0, 0.3665], ["N", 0.6667, 0.1667, 0.3665], ["N", 0.8333, 0.5, 0.3665], ["N", 0.0, 0.8333, 0.3665], ["N", 1.0, 0.3333, 0.3665], ["H", 0.3333, 1.0, 0.3446], ["H", 0.1667, 0.1667, 0.3446], ["H", 0.3333, 0.5, 0.3446], ["H", 0.5, 0.8333, 0.3446], ["H", 0.6667, 0.6667, 0.3446], ["H", 0.6667, 0.1667, 0.3446], ["H", 0.8333, 0.5, 0.3446], ["H", 0.0, 0.8333, 0.3446], ["H", 1.0, 0.3333, 0.3446], ["Ga", 0.0005, 0.4946, 0.9989], ["Ga", 0.1661, 0.8303, 0.9998], ["Ga", 0.003, 0.001, 0.0015], ["Ga", 0.1683, 0.3308, 0.0014], ["Ga", 0.3344, 0.663, 0.9976], ["Ga", 0.3342, 0.1609, 0.0002], ["Ga", 0.4968, 0.4939, 0.9998], ["Ga", 0.6594, 0.8256, 0.0027], ["Ga", 0.4984, 0.9982, 1.0], ["Ga", 0.6655, 0.3285, 0.9999], ["Ga", 0.8308, 0.6622, 1.0], ["Ga", 0.8325, 0.1632, 0.0001], ["N", 0.1667, 0.6622, 0.0122], ["N", 0.3303, 0.9947, 0.0146], ["N", 0.1686, 0.1643, 0.0145], ["N", 0.3342, 0.4995, 0.0139], ["N", 0.4949, 0.8298, 0.0139], ["N", 0.4994, 0.328, 0.0137], ["N", 0.6642, 0.6604, 0.0146], ["N", 0.8317, 0.9954, 0.0135], ["N", 0.6659, 0.1635, 0.0139], ["N", 0.8346, 0.4966, 0.0131], ["N", 0.9987, 0.8306, 0.0134], ["N", 0.0002, 0.3302, 0.0139], ["Ga", 0.1671, 0.6659, 0.055], ["Ga", 0.3329, 0.9994, 0.056], ["Ga", 0.1675, 0.1666, 0.0563], ["Ga", 0.3341, 0.5009, 0.0557], ["Ga", 0.4983, 0.8327, 0.0558], ["Ga", 0.5, 0.3326, 0.0557], ["Ga", 0.6664, 0.6652, 0.0562], ["Ga", 0.8333, 0.9999, 0.056], ["Ga", 0.6663, 0.1663, 0.0558], ["Ga", 0.8338, 0.4995, 0.0555], ["Ga", 0.0001, 0.8328, 0.0557], ["Ga", 0.0001, 0.3334, 0.0558], ["N", 0.0, 0.5, 0.0697], ["N", 0.1667, 0.8333, 0.0697], ["N", 0.0, 0.0, 0.0697], ["N", 0.1667, 0.3333, 0.0697], ["N", 0.3333, 0.6667, 0.0697], ["N", 0.3333, 0.1667, 0.0697], ["N", 0.5, 0.5, 0.0697], ["N", 0.6667, 0.8333, 0.0697], ["N", 0.5, 0.0, 0.0697], ["N", 0.6667, 0.3333, 0.0697], ["N", 0.8333, 0.6667, 0.0697], ["N", 0.8333, 0.1667, 0.0697], ["Ga", 0.0, 0.5, 0.1118], ["Ga", 0.1667, 0.8333, 0.1118], ["Ga", 0.0, 0.0, 0.1118], ["Ga", 0.1667, 0.3333, 0.1118], ["Ga", 0.3333, 0.6667, 0.1118], ["Ga", 0.3333, 0.1667, 0.1118], ["Ga", 0.5, 0.5, 0.1118], ["Ga", 0.6667, 0.8333, 0.1118], ["Ga", 0.5, 0.0, 0.1118], ["Ga", 0.6667, 0.3333, 0.1118], ["Ga", 0.8333, 0.6667, 0.1118], ["Ga", 0.8333, 0.1667, 0.1118], ["N", 0.1667, 0.6667, 0.1256], ["N", 0.3333, 1.0, 0.1256], ["N", 0.1667, 0.1667, 0.1256], ["N", 0.3333, 0.5, 0.1256], ["N", 0.5, 0.8333, 0.1256], ["N", 0.5, 0.3333, 0.1256], ["N", 0.6667, 0.6667, 0.1256], ["N", 0.8333, 1.0, 0.1256], ["N", 0.6667, 0.1667, 0.1256], ["N", 0.8333, 0.5, 0.1256], ["N", 0.0, 0.8333, 0.1256], ["N", 1.0, 0.3333, 0.1256], ["Ga", 0.1667, 0.6667, 0.1677], ["Ga", 0.3333, 1.0, 0.1677], ["Ga", 0.1667, 0.1667, 0.1677], ["Ga", 0.3333, 0.5, 0.1677], ["Ga", 0.5, 0.8333, 0.1677], ["Ga", 0.5, 0.3333, 0.1677], ["Ga", 0.6667, 0.6667, 0.1677], ["Ga", 0.8333, 1.0, 0.1677], ["Ga", 0.6667, 0.1667, 0.1677], ["Ga", 0.8333, 0.5, 0.1677], ["Ga", 0.0, 0.8333, 0.1677], ["Ga", 1.0, 0.3333, 0.1677], ["N", 0.0, 0.5, 0.1815], ["N", 0.1667, 0.8333, 0.1815], ["N", 0.0, 0.0, 0.1815], ["N", 0.1667, 0.3333, 0.1815], ["N", 0.3333, 0.6667, 0.1815], ["N", 0.3333, 0.1667, 0.1815], ["N", 0.5, 0.5, 0.1815], ["N", 0.6667, 0.8333, 0.1815], ["N", 0.5, 0.0, 0.1815], ["N", 0.6667, 0.3333, 0.1815], ["N", 0.8333, 0.6667, 0.1815], ["N", 0.8333, 0.1667, 0.1815], ["Ga", 0.0, 0.5, 0.2236], ["Ga", 0.1667, 0.8333, 0.2236], ["Ga", 0.0, 0.0, 0.2236], ["Ga", 0.1667, 0.3333, 0.2236], ["Ga", 0.3333, 0.6667, 0.2236], ["Ga", 0.3333, 0.1667, 0.2236], ["Ga", 0.5, 0.5, 0.2236], ["Ga", 0.6667, 0.8333, 0.2236], ["Ga", 0.5, 0.0, 0.2236], ["Ga", 0.6667, 0.3333, 0.2236], ["Ga", 0.8333, 0.6667, 0.2236], ["Ga", 0.8333, 0.1667, 0.2236], ["N", 0.1667, 0.6667, 0.2374], ["N", 0.3333, 1.0, 0.2374], ["N", 0.1667, 0.1667, 0.2374], ["N", 0.3333, 0.5, 0.2374], ["N", 0.5, 0.8333, 0.2374], ["N", 0.5, 0.3333, 0.2374], ["N", 0.6667, 0.6667, 0.2374], ["N", 0.8333, 1.0, 0.2374], ["N", 0.6667, 0.1667, 0.2374], ["N", 0.8333, 0.5, 0.2374], ["N", 0.0, 0.8333, 0.2374], ["N", 1.0, 0.3333, 0.2374], ["H", 0.3333, 1.0, 0.2593], ["H", 0.1667, 0.1667, 0.2593], ["H", 0.3333, 0.5, 0.2593], ["H", 0.5, 0.8333, 0.2593], ["H", 0.6667, 0.6667, 0.2593], ["H", 0.6667, 0.1667, 0.2593], ["H", 0.8333, 0.5, 0.2593], ["H", 0.0, 0.8333, 0.2593], ["H", 1.0, 0.3333, 0.2593], ["Zr", 0.823, 0.3144, 0.9362], ["Zr", 0.7987, 0.7902, 0.7687], ["O", 0.4951, 0.6634, 0.696], ["O", 0.4621, 0.1793, 0.6984], ["Y", 0.0014, 0.6607, 0.9284], ["Zr", 0.0934, 0.8685, 0.7304], ["O", 0.9576, 0.3025, 0.8302], ["N", 0.3448, 0.3726, 0.6987], ["O", 0.3392, 0.6461, 0.9571], ["Zr", 0.1435, 0.1773, 0.6686], ["N", 0.4347, 0.4506, 0.8099], ["Zr", 0.829, 0.849, 0.9428], ["O", 0.9136, 0.4541, 0.705], ["O", 0.6431, 0.8059, 0.9629], ["O", 0.0105, 0.0374, 0.6432], ["O", 0.4176, 0.8829, 0.8024], ["O", 0.7019, 0.8863, 0.7495], ["O", 0.1803, 0.3232, 0.9622], ["Zr", 0.1738, 0.9283, 0.8723], ["O", 0.186, 0.7918, 0.9028], ["Y", 0.205, 0.7033, 0.7951], ["O", 0.9234, 0.7053, 0.7515], ["O", 0.3822, 0.6524, 0.7511], ["O", 0.8034, 0.4362, 0.8206], ["O", 0.0326, 0.6103, 0.8506], ["N", 0.2096, 0.5967, 0.6979], ["O", 0.7052, 0.6425, 0.8514], ["O", 0.3124, 0.6625, 0.642], ["O", 0.6428, 0.66, 0.9135], ["Zr", 0.3259, 0.9598, 0.9345], ["O", 0.6298, 0.8205, 0.6408], ["O", 0.2657, 0.0635, 0.8328], ["O", 0.818, 0.699, 0.643], ["O", 0.6217, 0.775, 0.8002], ["Y", 0.6006, 0.1871, 0.7339], ["O", 0.9615, 0.9455, 0.7434], ["N", 0.7526, 0.1027, 0.7978], ["O", 0.317, 0.1345, 0.9605], ["O", 0.0514, 0.482, 0.9021], ["Zr", 0.3184, 0.5317, 0.6693], ["O", 0.7797, 0.2064, 0.8985], ["O", 0.7626, 0.3955, 0.7569], ["Zr", 0.1293, 0.0108, 0.7997], ["O", 0.5058, 0.9723, 0.746], ["O", 0.4999, 0.4748, 0.9607], ["Zr", 0.5263, 0.6425, 0.831], ["O", 0.9734, 0.8489, 0.855], ["O", 0.474, 0.8972, 0.9092], ["O", 0.0735, 0.7994, 0.8044], ["O", 0.4889, 0.3204, 0.7466], ["Zr", 0.3554, 0.785, 0.7224], ["Zr", 0.2989, 0.2219, 0.731], ["Y", 0.6052, 0.4144, 0.7887], ["O", 0.4729, 0.9174, 0.6897], ["O", 0.1634, 0.8247, 0.9594], ["Y", 0.866, 0.0622, 0.7236], ["O", 0.0044, 0.0128, 0.9597], ["O", 0.1668, 0.0612, 0.7028], ["O", 0.7683, 0.6362, 0.7978], ["O", 0.1911, 0.3552, 0.6435], ["Zr", 0.8993, 0.0963, 0.8224], ["O", 0.2552, 0.3643, 0.755], ["O", 0.8328, 0.1801, 0.961], ["Zr", 0.6603, 0.5089, 0.937], ["O", 0.6509, 0.6003, 0.7482], ["O", 0.7332, 0.9158, 0.9123], ["Zr", 0.4636, 0.5421, 0.7308], ["O", 0.5968, 0.1093, 0.8548], ["O", 0.7598, 0.9044, 0.6884], ["O", 0.3027, 0.5904, 0.827], ["O", 0.5015, 0.0162, 0.641], ["O", 0.5411, 0.1917, 0.7949], ["O", 0.1686, 0.2945, 0.909], ["Zr", 0.8984, 0.6661, 0.8294], ["Zr", 0.5951, 0.9268, 0.7796], ["O", 0.7998, 0.4759, 0.91], ["Zr", 0.6476, 0.0055, 0.8829], ["Y", 0.0927, 0.422, 0.7332], ["Zr", 0.7825, 0.8083, 0.8778], ["O", 0.0041, 0.4839, 0.9573], ["O", 0.8049, 0.1552, 0.643], ["Zr", 0.8114, 0.5511, 0.7239], ["O", 0.5667, 0.7835, 0.866], ["N", 0.331, 0.1737, 0.6481], ["Zr", 0.1853, 0.4588, 0.9301], ["O", 0.2234, 0.0459, 0.7613], ["O", 0.6539, 0.3427, 0.6458], ["Zr", 0.3513, 0.0058, 0.6683], ["O", 0.5033, 0.5211, 0.6463], ["O", 0.6609, 0.5298, 0.6945], ["N", 0.2509, 0.0625, 0.9056], ["O", 0.1184, 0.1949, 0.8093], ["Zr", 0.8979, 0.3076, 0.6745], ["O", 0.3076, 0.8747, 0.8535], ["O", 0.6798, 0.3414, 0.9592], ["Zr", 0.1799, 0.1582, 0.9351], ["Zr", 0.8631, 0.3256, 0.7897], ["Zr", 0.2429, 0.404, 0.8002], ["Zr", 0.6896, 0.7115, 0.6689], ["Zr", 0.5067, 0.3483, 0.6691], ["O", 0.9176, 0.9366, 0.8019], ["Zr", 0.4485, 0.0515, 0.8255], ["O", 0.1821, 0.8353, 0.6452], ["O", 0.2024, 0.7724, 0.7507], ["O", 0.731, 0.1506, 0.6982], ["Zr", 0.5078, 0.7428, 0.9268], ["O", 0.4788, 0.9997, 0.9613], ["O", 0.9936, 0.494, 0.6464], ["Y", 0.8831, 0.3885, 0.8647], ["O", 0.3434, 0.5923, 0.9036], ["O", 0.966, 0.7137, 0.6982], ["N", 0.0255, 0.2537, 0.6948], ["O", 0.8997, 0.2464, 0.7516], ["Y", 0.2452, 0.6687, 0.8712], ["O", 0.2318, 0.8598, 0.6999], ["O", 0.9274, 0.8202, 0.9088], ["N", 0.8231, 0.6653, 0.9589], ["Zr", 0.6469, 0.983, 0.6665], ["O", 0.8187, 0.0029, 0.8599], ["O", 0.0827, 0.4732, 0.782], ["Zr", 0.0934, 0.6649, 0.6743]]}, "structure_after_r2scan": {"lattice_angstrom": [[9.567, 5.524, 0.0], [-9.567, 5.524, 0.0], [0.0, 0.0, 46.459]], "sites_fractional": [["Ga", 0.0007, 0.5018, 0.6054], ["Ga", 0.1682, 0.8351, 0.6048], ["Ga", 0.0016, 0.005, 0.6047], ["Ga", 0.1719, 0.3386, 0.6033], ["Ga", 0.3348, 0.6718, 0.6017], ["Ga", 0.3327, 0.1696, 0.6067], ["Ga", 0.5018, 0.505, 0.6044], ["Ga", 0.6643, 0.8343, 0.6018], ["Ga", 0.5019, 0.0056, 0.6017], ["Ga", 0.6672, 0.3367, 0.606], ["Ga", 0.8342, 0.6715, 0.6045], ["Ga", 0.8319, 0.1671, 0.6038], ["N", 0.1639, 0.6676, 0.5902], ["N", 0.3323, 0.0033, 0.5906], ["N", 0.1694, 0.1707, 0.5902], ["N", 0.337, 0.5044, 0.5894], ["N", 0.5007, 0.8387, 0.5886], ["N", 0.5001, 0.3361, 0.5914], ["N", 0.667, 0.6686, 0.5897], ["N", 0.8336, 0.0019, 0.5902], ["N", 0.6694, 0.1735, 0.5899], ["N", 0.8345, 0.5032, 0.5916], ["N", 0.0028, 0.8379, 0.5911], ["N", 0.001, 0.3352, 0.5914], ["Ga", 0.1655, 0.6667, 0.5482], ["Ga", 0.3325, 0.0008, 0.5484], ["Ga", 0.1677, 0.1671, 0.5485], ["Ga", 0.3343, 0.5002, 0.5478], ["Ga", 0.5001, 0.8341, 0.5472], ["Ga", 0.4997, 0.3333, 0.549], ["Ga", 0.6665, 0.6662, 0.5479], ["Ga", 0.834, 0.0006, 0.5481], ["Ga", 0.6674, 0.1684, 0.548], ["Ga", 0.8332, 0.5001, 0.549], ["Ga", 0.0006, 0.8341, 0.5487], ["Ga", 0.0003, 0.3339, 0.5486], ["N", 0.0, 0.5, 0.5342], ["N", 0.1667, 0.8333, 0.5342], ["N", 0.0, 0.0, 0.5342], ["N", 0.1667, 0.3333, 0.5342], ["N", 0.3333, 0.6667, 0.5342], ["N", 0.3333, 0.1667, 0.5342], ["N", 0.5, 0.5, 0.5342], ["N", 0.6667, 0.8333, 0.5342], ["N", 0.5, 0.0, 0.5342], ["N", 0.6667, 0.3333, 0.5342], ["N", 0.8333, 0.6667, 0.5342], ["N", 0.8333, 0.1667, 0.5342], ["Ga", 0.0, 0.5, 0.4921], ["Ga", 0.1667, 0.8333, 0.4921], ["Ga", 0.0, 0.0, 0.4921], ["Ga", 0.1667, 0.3333, 0.4921], ["Ga", 0.3333, 0.6667, 0.4921], ["Ga", 0.3333, 0.1667, 0.4921], ["Ga", 0.5, 0.5, 0.4921], ["Ga", 0.6667, 0.8333, 0.4921], ["Ga", 0.5, 0.0, 0.4921], ["Ga", 0.6667, 0.3333, 0.4921], ["Ga", 0.8333, 0.6667, 0.4921], ["Ga", 0.8333, 0.1667, 0.4921], ["N", 0.1667, 0.6667, 0.4783], ["N", 0.3333, 1.0, 0.4783], ["N", 0.1667, 0.1667, 0.4783], ["N", 0.3333, 0.5, 0.4783], ["N", 0.5, 0.8333, 0.4783], ["N", 0.5, 0.3333, 0.4783], ["N", 0.6667, 0.6667, 0.4783], ["N", 0.8333, 1.0, 0.4783], ["N", 0.6667, 0.1667, 0.4783], ["N", 0.8333, 0.5, 0.4783], ["N", 0.0, 0.8333, 0.4783], ["N", 1.0, 0.3333, 0.4783], ["Ga", 0.1667, 0.6667, 0.4362], ["Ga", 0.3333, 1.0, 0.4362], ["Ga", 0.1667, 0.1667, 0.4362], ["Ga", 0.3333, 0.5, 0.4362], ["Ga", 0.5, 0.8333, 0.4362], ["Ga", 0.5, 0.3333, 0.4362], ["Ga", 0.6667, 0.6667, 0.4362], ["Ga", 0.8333, 1.0, 0.4362], ["Ga", 0.6667, 0.1667, 0.4362], ["Ga", 0.8333, 0.5, 0.4362], ["Ga", 0.0, 0.8333, 0.4362], ["Ga", 1.0, 0.3333, 0.4362], ["N", 0.0, 0.5, 0.4224], ["N", 0.1667, 0.8333, 0.4224], ["N", 0.0, 0.0, 0.4224], ["N", 0.1667, 0.3333, 0.4224], ["N", 0.3333, 0.6667, 0.4224], ["N", 0.3333, 0.1667, 0.4224], ["N", 0.5, 0.5, 0.4224], ["N", 0.6667, 0.8333, 0.4224], ["N", 0.5, 0.0, 0.4224], ["N", 0.6667, 0.3333, 0.4224], ["N", 0.8333, 0.6667, 0.4224], ["N", 0.8333, 0.1667, 0.4224], ["Ga", 0.0, 0.5, 0.3803], ["Ga", 0.1667, 0.8333, 0.3803], ["Ga", 0.0, 0.0, 0.3803], ["Ga", 0.1667, 0.3333, 0.3803], ["Ga", 0.3333, 0.6667, 0.3803], ["Ga", 0.3333, 0.1667, 0.3803], ["Ga", 0.5, 0.5, 0.3803], ["Ga", 0.6667, 0.8333, 0.3803], ["Ga", 0.5, 0.0, 0.3803], ["Ga", 0.6667, 0.3333, 0.3803], ["Ga", 0.8333, 0.6667, 0.3803], ["Ga", 0.8333, 0.1667, 0.3803], ["N", 0.1667, 0.6667, 0.3665], ["N", 0.3333, 1.0, 0.3665], ["N", 0.1667, 0.1667, 0.3665], ["N", 0.3333, 0.5, 0.3665], ["N", 0.5, 0.8333, 0.3665], ["N", 0.5, 0.3333, 0.3665], ["N", 0.6667, 0.6667, 0.3665], ["N", 0.8333, 1.0, 0.3665], ["N", 0.6667, 0.1667, 0.3665], ["N", 0.8333, 0.5, 0.3665], ["N", 0.0, 0.8333, 0.3665], ["N", 1.0, 0.3333, 0.3665], ["H", 0.3333, 1.0, 0.3446], ["H", 0.1667, 0.1667, 0.3446], ["H", 0.3333, 0.5, 0.3446], ["H", 0.5, 0.8333, 0.3446], ["H", 0.6667, 0.6667, 0.3446], ["H", 0.6667, 0.1667, 0.3446], ["H", 0.8333, 0.5, 0.3446], ["H", 0.0, 0.8333, 0.3446], ["H", 1.0, 0.3333, 0.3446], ["Ga", 0.001, 0.4953, 0.9983], ["Ga", 0.1665, 0.831, 0.9994], ["Ga", 0.0042, 0.0026, 0.0013], ["Ga", 0.1692, 0.332, 0.0011], ["Ga", 0.3348, 0.6638, 0.9976], ["Ga", 0.3345, 0.1616, 0.9998], ["Ga", 0.4977, 0.4947, 0.9996], ["Ga", 0.6593, 0.826, 0.0028], ["Ga", 0.4983, 0.9982, 0.9995], ["Ga", 0.6657, 0.3295, 0.9995], ["Ga", 0.8312, 0.663, 0.9998], ["Ga", 0.8327, 0.1644, 0.9996], ["N", 0.1668, 0.6629, 0.0121], ["N", 0.3308, 0.9954, 0.0143], ["N", 0.1696, 0.1656, 0.0143], ["N", 0.3351, 0.5003, 0.0138], ["N", 0.4951, 0.8304, 0.0139], ["N", 0.4997, 0.3285, 0.0135], ["N", 0.6644, 0.6609, 0.0147], ["N", 0.8324, 0.9967, 0.0132], ["N", 0.6658, 0.1641, 0.0136], ["N", 0.8351, 0.4971, 0.0129], ["N", 0.9998, 0.8321, 0.0133], ["N", 0.0008, 0.331, 0.0136], ["Ga", 0.167, 0.6659, 0.0549], ["Ga", 0.333, 0.9995, 0.0558], ["Ga", 0.1677, 0.1668, 0.0562], ["Ga", 0.3342, 0.5009, 0.0556], ["Ga", 0.4982, 0.8328, 0.0558], ["Ga", 0.5, 0.3327, 0.0556], ["Ga", 0.6663, 0.6651, 0.0561], ["Ga", 0.8334, 0.0001, 0.0558], ["Ga", 0.6662, 0.1664, 0.0555], ["Ga", 0.8338, 0.4995, 0.0553], ["Ga", 0.0001, 0.8329, 0.0556], ["Ga", 0.0001, 0.3335, 0.0556], ["N", 0.0, 0.5, 0.0697], ["N", 0.1667, 0.8333, 0.0697], ["N", 0.0, 0.0, 0.0697], ["N", 0.1667, 0.3333, 0.0697], ["N", 0.3333, 0.6667, 0.0697], ["N", 0.3333, 0.1667, 0.0697], ["N", 0.5, 0.5, 0.0697], ["N", 0.6667, 0.8333, 0.0697], ["N", 0.5, 0.0, 0.0697], ["N", 0.6667, 0.3333, 0.0697], ["N", 0.8333, 0.6667, 0.0697], ["N", 0.8333, 0.1667, 0.0697], ["Ga", 0.0, 0.5, 0.1118], ["Ga", 0.1667, 0.8333, 0.1118], ["Ga", 0.0, 0.0, 0.1118], ["Ga", 0.1667, 0.3333, 0.1118], ["Ga", 0.3333, 0.6667, 0.1118], ["Ga", 0.3333, 0.1667, 0.1118], ["Ga", 0.5, 0.5, 0.1118], ["Ga", 0.6667, 0.8333, 0.1118], ["Ga", 0.5, 0.0, 0.1118], ["Ga", 0.6667, 0.3333, 0.1118], ["Ga", 0.8333, 0.6667, 0.1118], ["Ga", 0.8333, 0.1667, 0.1118], ["N", 0.1667, 0.6667, 0.1256], ["N", 0.3333, 1.0, 0.1256], ["N", 0.1667, 0.1667, 0.1256], ["N", 0.3333, 0.5, 0.1256], ["N", 0.5, 0.8333, 0.1256], ["N", 0.5, 0.3333, 0.1256], ["N", 0.6667, 0.6667, 0.1256], ["N", 0.8333, 1.0, 0.1256], ["N", 0.6667, 0.1667, 0.1256], ["N", 0.8333, 0.5, 0.1256], ["N", 0.0, 0.8333, 0.1256], ["N", 1.0, 0.3333, 0.1256], ["Ga", 0.1667, 0.6667, 0.1677], ["Ga", 0.3333, 1.0, 0.1677], ["Ga", 0.1667, 0.1667, 0.1677], ["Ga", 0.3333, 0.5, 0.1677], ["Ga", 0.5, 0.8333, 0.1677], ["Ga", 0.5, 0.3333, 0.1677], ["Ga", 0.6667, 0.6667, 0.1677], ["Ga", 0.8333, 1.0, 0.1677], ["Ga", 0.6667, 0.1667, 0.1677], ["Ga", 0.8333, 0.5, 0.1677], ["Ga", 0.0, 0.8333, 0.1677], ["Ga", 1.0, 0.3333, 0.1677], ["N", 0.0, 0.5, 0.1815], ["N", 0.1667, 0.8333, 0.1815], ["N", 0.0, 0.0, 0.1815], ["N", 0.1667, 0.3333, 0.1815], ["N", 0.3333, 0.6667, 0.1815], ["N", 0.3333, 0.1667, 0.1815], ["N", 0.5, 0.5, 0.1815], ["N", 0.6667, 0.8333, 0.1815], ["N", 0.5, 0.0, 0.1815], ["N", 0.6667, 0.3333, 0.1815], ["N", 0.8333, 0.6667, 0.1815], ["N", 0.8333, 0.1667, 0.1815], ["Ga", 0.0, 0.5, 0.2236], ["Ga", 0.1667, 0.8333, 0.2236], ["Ga", 0.0, 0.0, 0.2236], ["Ga", 0.1667, 0.3333, 0.2236], ["Ga", 0.3333, 0.6667, 0.2236], ["Ga", 0.3333, 0.1667, 0.2236], ["Ga", 0.5, 0.5, 0.2236], ["Ga", 0.6667, 0.8333, 0.2236], ["Ga", 0.5, 0.0, 0.2236], ["Ga", 0.6667, 0.3333, 0.2236], ["Ga", 0.8333, 0.6667, 0.2236], ["Ga", 0.8333, 0.1667, 0.2236], ["N", 0.1667, 0.6667, 0.2374], ["N", 0.3333, 1.0, 0.2374], ["N", 0.1667, 0.1667, 0.2374], ["N", 0.3333, 0.5, 0.2374], ["N", 0.5, 0.8333, 0.2374], ["N", 0.5, 0.3333, 0.2374], ["N", 0.6667, 0.6667, 0.2374], ["N", 0.8333, 1.0, 0.2374], ["N", 0.6667, 0.1667, 0.2374], ["N", 0.8333, 0.5, 0.2374], ["N", 0.0, 0.8333, 0.2374], ["N", 1.0, 0.3333, 0.2374], ["H", 0.3333, 1.0, 0.2593], ["H", 0.1667, 0.1667, 0.2593], ["H", 0.3333, 0.5, 0.2593], ["H", 0.5, 0.8333, 0.2593], ["H", 0.6667, 0.6667, 0.2593], ["H", 0.6667, 0.1667, 0.2593], ["H", 0.8333, 0.5, 0.2593], ["H", 0.0, 0.8333, 0.2593], ["H", 1.0, 0.3333, 0.2593], ["Zr", 0.8227, 0.3177, 0.9357], ["Zr", 0.8072, 0.7955, 0.7712], ["O", 0.509, 0.6655, 0.6934], ["O", 0.4576, 0.1752, 0.6996], ["Y", 0.0032, 0.6657, 0.9278], ["Zr", 0.1029, 0.8709, 0.7327], ["O", 0.9719, 0.3121, 0.83], ["N", 0.3453, 0.3727, 0.6983], ["O", 0.339, 0.6479, 0.9572], ["Zr", 0.1456, 0.1807, 0.6693], ["N", 0.4394, 0.4547, 0.8089], ["Zr", 0.829, 0.8529, 0.9433], ["O", 0.9201, 0.4707, 0.703], ["O", 0.6427, 0.8073, 0.9633], ["O", 0.0156, 0.0412, 0.6433], ["O", 0.4253, 0.8854, 0.8011], ["O", 0.7212, 0.8972, 0.7502], ["O", 0.1811, 0.3254, 0.9619], ["Zr", 0.1805, 0.9355, 0.8707], ["O", 0.1883, 0.7985, 0.9016], ["Y", 0.2078, 0.7089, 0.7991], ["O", 0.9322, 0.7119, 0.7528], ["O", 0.3763, 0.6277, 0.7455], ["O", 0.8089, 0.4381, 0.8205], ["O", 0.0439, 0.6143, 0.8482], ["N", 0.2133, 0.603, 0.6962], ["O", 0.7071, 0.6458, 0.8519], ["O", 0.3347, 0.6684, 0.6404], ["O", 0.6436, 0.6644, 0.9137], ["Zr", 0.3258, 0.9611, 0.9341], ["O", 0.6474, 0.8294, 0.6416], ["O", 0.2667, 0.0645, 0.8306], ["O", 0.8258, 0.6949, 0.6433], ["O", 0.6241, 0.7779, 0.7997], ["Y", 0.5951, 0.1864, 0.7358], ["O", 0.9901, 0.9646, 0.7527], ["N", 0.7671, 0.1133, 0.7971], ["O", 0.3173, 0.1337, 0.9602], ["O", 0.0592, 0.4905, 0.9012], ["Zr", 0.3264, 0.5379, 0.6683], ["O", 0.7792, 0.2124, 0.8977], ["O", 0.7702, 0.3973, 0.7567], ["Zr", 0.1278, 0.0154, 0.7969], ["O", 0.5138, 0.9691, 0.7457], ["O", 0.5012, 0.4757, 0.9605], ["Zr", 0.5295, 0.6447, 0.8309], ["O", 0.9761, 0.8461, 0.857], ["O", 0.4722, 0.8982, 0.9079], ["O", 0.073, 0.8056, 0.8042], ["O", 0.4976, 0.3408, 0.7455], ["Zr", 0.357, 0.7832, 0.7227], ["Zr", 0.3, 0.2213, 0.732], ["Y", 0.6112, 0.4163, 0.789], ["O", 0.476, 0.9153, 0.6899], ["O", 0.1635, 0.8253, 0.9591], ["Y", 0.891, 0.0734, 0.7255], ["O", 0.0067, 0.0154, 0.9597], ["O", 0.1512, 0.0638, 0.7052], ["O", 0.7686, 0.6362, 0.7991], ["O", 0.1988, 0.3573, 0.6432], ["Zr", 0.9078, 0.1036, 0.8237], ["O", 0.2401, 0.3387, 0.7569], ["O", 0.8325, 0.1831, 0.9606], ["Zr", 0.6615, 0.5121, 0.9366], ["O", 0.6694, 0.612, 0.7483], ["O", 0.7315, 0.9187, 0.9128], ["Zr", 0.4865, 0.5403, 0.7273], ["O", 0.5935, 0.105, 0.8532], ["O", 0.7751, 0.9121, 0.6898], ["O", 0.3104, 0.5955, 0.8282], ["O", 0.5087, 0.0152, 0.6414], ["O", 0.5427, 0.1885, 0.7912], ["O", 0.1729, 0.2992, 0.9085], ["Zr", 0.9026, 0.6703, 0.8301], ["Zr", 0.6086, 0.9361, 0.7796], ["O", 0.8032, 0.481, 0.91], ["Zr", 0.6491, 0.0092, 0.8824], ["Y", 0.1232, 0.4342, 0.7334], ["Zr", 0.7828, 0.8119, 0.8782], ["O", 0.0049, 0.4859, 0.9568], ["O", 0.8091, 0.1589, 0.644], ["Zr", 0.8159, 0.5583, 0.7252], ["O", 0.5728, 0.7902, 0.8655], ["N", 0.334, 0.17, 0.6485], ["Zr", 0.1888, 0.4629, 0.9299], ["O", 0.2481, 0.0489, 0.7606], ["O", 0.6548, 0.3415, 0.6458], ["Zr", 0.3556, 0.0007, 0.668], ["O", 0.5087, 0.517, 0.6456], ["O", 0.6583, 0.5302, 0.6958], ["N", 0.2548, 0.0675, 0.9049], ["O", 0.1214, 0.1947, 0.81], ["Zr", 0.9011, 0.3123, 0.6757], ["O", 0.3053, 0.8714, 0.8504], ["O", 0.6792, 0.343, 0.9588], ["Zr", 0.1819, 0.1614, 0.9345], ["Zr", 0.8802, 0.3342, 0.7885], ["Zr", 0.2435, 0.4037, 0.801], ["Zr", 0.7047, 0.7198, 0.6695], ["Zr", 0.5071, 0.3457, 0.6689], ["O", 0.9173, 0.9352, 0.8062], ["Zr", 0.4483, 0.0522, 0.8234], ["O", 0.1852, 0.832, 0.6453], ["O", 0.2088, 0.7699, 0.7518], ["O", 0.7374, 0.1551, 0.6999], ["Zr", 0.5099, 0.7488, 0.9272], ["O", 0.4775, 0.9924, 0.9608], ["O", 0.9989, 0.4971, 0.6462], ["Y", 0.8919, 0.3943, 0.8636], ["O", 0.349, 0.5962, 0.904], ["O", 0.9636, 0.7254, 0.6997], ["N", 0.0324, 0.2609, 0.6945], ["O", 0.9258, 0.2608, 0.7517], ["Y", 0.2531, 0.6745, 0.8717], ["O", 0.2328, 0.8618, 0.7005], ["O", 0.9256, 0.8254, 0.9097], ["N", 0.8244, 0.6674, 0.9588], ["Zr", 0.6564, 0.9869, 0.6685], ["O", 0.8234, 0.0094, 0.8609], ["O", 0.1006, 0.4839, 0.7826], ["Zr", 0.0841, 0.6634, 0.6758]]}, "definitions": "The barrier for holes is the channel's valence edge less the insulator's, and that for electrons is the insulator's conduction edge less the channel's. By our own rule, the glass's valence edge passes over one filled level for every 20 anions, which in oxides usually puts it 0.2 to 0.7 eV under the highest, and with nitrogen can put it further. Its conduction edge passes over up to as many empty levels that are spread over fewer than ten atoms.", "run_times": ["r²SCAN and HSE06 on the channel's crystal (4 atoms): 11 s on 16 vCPUs (Intel Xeon).", "melt, quench and vibrations of the glass with PET-MAD, 6 runs (98 atoms): 2,125 to 4,148 s each on 4 vCPUs (AMD EPYC).", "r²SCAN relaxation of the glass in the DFT code, 6 runs (98 atoms): 139 to 574 s each on 16 vCPUs (Intel Xeon).", "levels of the glass in the DFT code, once with HSE06 and twice with dielectric-dependent PBE0, 6 runs (98 atoms): 274 to 1,052 s each on 16 vCPUs (Intel Xeon).", "melt and quench of the insulator on the channel with PET-MAD, 10 runs (289 atoms): 1,428 to 4,522 s each on 16 vCPUs (AMD EPYC).", "r²SCAN relaxation of the stack in the DFT code, 10 runs (379 atoms): 509 to 1,255 s each on 16 vCPUs (Intel Xeon)."]}